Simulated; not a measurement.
{"formula": "HfOsBe4", "space_group": "F-43m", "property": "effective masses", "method": {"name": "r²SCAN without spin–orbit coupling or phonons, as the bare bands' conductivity masses, averaged over each edge's carriers at 300 K", "program": "The DFT code and BoltzTraP2 26.3.1", "known_error": "We have no test on the edges of a gap that may lie between d levels, whose masses depend strongly on the functional."}, "notes": ["The distance to the next band is the least at one k-point, among the states within 0.1 eV of the edge.", "Spin–orbit coupling on its heavy atoms can change the masses markedly.", "The remaining notes are on the crystal's structure and ground state.", "The ground state's two gaps alone don't show whether spin–orbit coupling has inverted the bands.", "In an intermetallic compound, boride, carbide or silicide of a transition metal, the gap in r²SCAN can be too wide as well as too narrow."], "structure": {"cell": {"a": 6.389}, "sites": [["Hf", "4a", 0, 0, 0], ["Os", "4c", 0.25, 0.25, 0.25], ["Be", "16e", 0.6237, 0.6237, 0.6237]], "relaxed_in": "r²SCAN", "starting_structure": "a calculated one from the Open Quantum Materials Database"}, "values": {"electron_mass_mₑ": 0.22, "electron_density_of_states_mass_mₑ": 0.86, "effective_density_of_conduction_states_at_300_K_per_cm3": 2e+19, "conduction_bottom_at": "W", "distance_to_the_next_conduction_band_eV": 1.01, "hole_mass_mₑ": 0.35, "hole_density_of_states_mass_mₑ": 2.6, "effective_density_of_valence_states_at_300_K_per_cm3": 1e+20, "valence_top_at": "W", "distance_to_the_next_valence_band_eV": 1.07}, "ground_state": {"method": "r²SCAN", "program": "dft", "energy_above_hull_meV_per_atom": 0, "magnetic_order": "none"}, "run_times": {"this_property": ["r²SCAN single point with band energies, 6 runs (6 atoms, 7×7×7 k-mesh): from 6 s (bands at 35 k-points) to 52 s (bands at 320 k-points) on 4 vCPUs (Intel Xeon), summing to 2.5 min.", "BoltzTraP2, band interpolation and Boltzmann transport (6 atoms, 2 bands, 489 irreducible k-points): 23 s on 4 vCPUs (AMD EPYC).", "Together these used 11 vCPU-minutes."]}}